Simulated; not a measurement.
{"formula": "Cu2Ga2Te3Se", "space_group": "C2", "property": "Seebeck coefficient against doping and temperature", "of": {"carriers": "electrons"}, "method": {"name": "Boltzmann equation at a constant relaxation time, on HSE06's bands with spin–orbit coupling, as our own script fitted them to its levels and r²SCAN's", "program": "The DFT code and BoltzTraP2 26.3.1", "known_error": "In our tests on 16 doped crystals with gaps under 1 eV in r²SCAN, it missed 66 measured coefficients by 20 μV/K in the median, and nine in ten by under 70."}, "notes": ["BoltzTraP2 interpolated the bands from 370 k-points that symmetry leaves distinct, and misses further points near the edges by about 1 meV.", "Each mass is that of one parabolic band with as many electrons and the same conductivity or Seebeck coefficient.", "The values without an axis are for grains of all orientations side by side. In so low a symmetry the axes are the conductivity's principal ones, which are found anew at each doping and temperature.", "While one sign of carrier conducts, the coefficient depends on how the relaxation time changes with energy, and not on its length. The second set of values has scattering in proportion to the density of states, which in doped crystals missed measurements by more, nearly always falling short, and sometimes had the wrong sign.", "Doping only moves the Fermi level in the static crystal's bands, which is crude at 10²¹ per cm³. Phonon drag and polarons are left out, and whether the crystal can be so doped or so heated isn't calculated.", "The remaining notes are on the crystal's structure and ground state.", "r²SCAN+rVV10 puts Cu's and Ag's filled d levels too high, so such a compound's gap is typically 0.6 to 1.1 eV too narrow, and can close.", "With spin–orbit coupling a gap in r²SCAN+rVV10 is usually too narrow, so it needn't be nearer the real one than the gap without."], "caution": "Some of these results are doubtful; see the notes after them.", "structure": {"cell": {"a": 13.084, "b": 5.904, "c": 5.892, "beta": 116.37}, "sites": [["Cu", "4c", 0.1186, 0, 0.855], ["Ga", "4c", 0.1218, 0.4757, 0.3821], ["Te", "2a", 0, 0.7454, 0], ["Te", "4c", 0.2498, 0.736, 0.7638], ["Se", "2b", 0, 0.2333, 0.5]], "relaxed_in": "r²SCAN+rVV10", "starting_structure": "a calculated one from the Open Quantum Materials Database"}, "values": {"net_doping_per_cm3": [1e+18, 1e+19, 1e+20, 1e+21], "seebeck_coefficient_microvolt_per_K": {"300 K": [-228, -114, -66, null], "600 K": [-393, -231, -126, null], "900 K": [-511, -326, -182, -89]}, "seebeck_coefficient_with_scattering_by_density_of_states_microvolt_per_K": {"300 K": [-162, -7, -15, null], "600 K": [-261, -84, -13, null], "900 K": [-347, -159, -33, 17]}, "seebeck_coefficient_by_axis_microvolt_per_K": {"best conducting": {"300 K": [-230, -119, -68, null], "600 K": [-399, -238, -128, null], "900 K": [-515, -330, -182, -88]}, "second": {"300 K": [-228, -115, -68, null], "600 K": [-395, -234, -129, null], "900 K": [-515, -330, -186, -94]}, "third": {"300 K": [-226, -108, -62, null], "600 K": [-382, -220, -119, null], "900 K": [-498, -314, -174, -82]}}, "conductivity_over_relaxation_time_1e18_per_ohm_m_s": {"300 K": [0.22, 1.8, 11, null], "600 K": [0.16, 1.4, 10, null], "900 K": [0.12, 1.1, 9.2, 55]}, "conductivity_over_relaxation_time_by_axis_1e18_per_ohm_m_s": {"best conducting": {"300 K": [0.25, 2.0, 13, null], "600 K": [0.18, 1.7, 12, null], "900 K": [0.14, 1.3, 11, 66]}, "second": {"300 K": [0.22, 1.8, 11, null], "600 K": [0.16, 1.5, 11, null], "900 K": [0.12, 1.2, 9.6, 61]}, "third": {"300 K": [0.2, 1.6, 8.5, null], "600 K": [0.14, 1.2, 7.9, null], "900 K": [0.097, 0.92, 7.0, 39]}}, "undoped_seebeck_coefficient_microvolt_per_K": {"600 K": -552, "900 K": -328}, "undoped_seebeck_coefficient_with_scattering_by_density_of_states_microvolt_per_K": {"600 K": -956, "900 K": -617}, "undoped_seebeck_coefficient_by_axis_microvolt_per_K": {"best conducting": {"600 K": -600, "900 K": -371}, "second": {"600 K": -559, "900 K": -342}, "third": {"600 K": -486, "900 K": -254}}, "undoped_conductivity_over_relaxation_time_1e18_per_ohm_m_s": {"600 K": 2.9e-05, "900 K": 0.0028}, "undoped_conductivity_over_relaxation_time_by_axis_1e18_per_ohm_m_s": {"best conducting": {"600 K": 3.2e-05, "900 K": 0.0032}, "second": {"600 K": 2.9e-05, "900 K": 0.0029}, "third": {"600 K": 2.6e-05, "900 K": 0.0024}}, "undoped_carriers_of_each_sign_per_cm3": {"600 K": 130000000000000.0, "900 K": 1.7e+16}, "fermi_level_above_the_conduction_band_bottom_eV": {"300 K": [0.01, 0.11, 0.26, null], "600 K": [-0.08, 0.06, 0.23, null], "900 K": [-0.21, -0.02, 0.19, 0.5]}, "conductivity_mass_in_electron_masses": {"300 K": [0.13, 0.16, 0.26, null], "600 K": [0.17, 0.2, 0.27, null], "900 K": [0.24, 0.25, 0.31, 0.51]}, "seebeck_mass_in_electron_masses": {"300 K": [0.12, 0.2, 0.49, null], "600 K": [0.23, 0.29, 0.52, null], "900 K": [0.38, 0.42, 0.59, 1.0]}, "highest_power_factor_over_relaxation_time_1e10_W_per_m_K2_s": {"300 K": 5.9, "600 K": 24, "900 K": 44}, "doping_at_that_power_factor_per_cm3": {"300 K": 7e+20, "600 K": 8e+20, "900 K": 9e+20}, "seebeck_coefficient_at_that_power_factor_microvolt_per_K": {"300 K": -35, "600 K": -68, "900 K": -93}, "with_a_coefficient_of_at_least_100_microvolt_per_K": {"highest_power_factor_over_relaxation_time_1e10_W_per_m_K2_s": {"300 K": 3.8, "600 K": 18, "900 K": 44}, "doping_at_that_power_factor_per_cm3": {"300 K": 3e+19, "600 K": 2e+20, "900 K": 7e+20}, "seebeck_coefficient_at_that_power_factor_microvolt_per_K": {"300 K": -100, "600 K": -101, "900 K": -100}}, "gap_of_these_bands_eV": 1.19}, "ground_state": {"method": "r²SCAN+rVV10", "program": "dft", "energy_above_hull_meV_per_atom": 12, "magnetic_order": "none"}, "notes_on_the_results": {"notes": ["The bands are r²SCAN's, corrected by a fit to HSE06's own levels at 38 k-points. Near the edges the fit misses a point that is left out of it by about 5 meV, on average.", "The bands have a gap of 1.19 eV, against a gap of 0.58 eV in r²SCAN with spin–orbit coupling.", "Within 0.3 eV of their bottom, the conduction bands have minima at Γ (one valley) and at the zone-boundary point k = (0.5, 0.5, −0.5) (2 valleys, 0.14 eV higher). Here k is in the reciprocal axes of the conventional cell. Valleys with a barrier of under 15 meV between them count as one.", "The undoped values hang on the gap, and the coefficient above all on the assumption that electrons and holes have the same relaxation time. At 600 and 900 K they hold only for a perfect crystal, since a real one's defects can outnumber so few carriers. At 600 K the coefficient can be tens of μV/K off, since the sums count no state over 18 kT from the Fermi level. At 300 K the gap is too wide for the sums to give them.", "A null Seebeck coefficient at one doping is where the Fermi level would lie over 0.5 eV beyond the gap, which wasn't calculated.", "The highest power factor is sought among the dopings of 10¹⁷ to 10²¹ per cm³ that give the coefficient the carriers' own sign, and leave the Fermi level within 0.5 eV of the gap. At 300 and 600 K it is still rising at one of those limits. At 300, 600 and 900 K its coefficient is under 100 μV/K in size, so the carriers' own conduction of heat would leave a poor thermoelectric."]}, "run_times": {"this_property": ["r²SCAN single point, 2 runs (8 atoms): 8 s (48 k-points) and 24 s (200 k-points) on 4 vCPUs (Intel Xeon).", "r²SCAN single point with band energies (8 atoms, 135 k-points, bands at 179 k-points): 26 s on 16 vCPUs (Intel Xeon).", "r²SCAN single point with band energies (8 atoms, 135 k-points, bands at 5 k-points): 22 s on 4 vCPUs (Intel Xeon).", "r²SCAN+SOC single point with band energies, 9 runs (8 atoms, 96 k-points): from 37 s (bands at 7 k-points) to 3.7 min (bands at 40 k-points) on 16 vCPUs (Intel Xeon), summing to 14 min.", "Gaussian-process model of a hybrid's correction to the bands, 3 runs: 2 to 3 s each on 4 vCPUs, summing to 7 s.", "HSE06+SOC single point with band energies, 2 runs (8 atoms, 16 k-points, light settings): 5.4 min (bands at 13 k-points) and 19 min (bands at 18 k-points) on 16 vCPUs.", "BoltzTraP2, band interpolation and Boltzmann transport (8 atoms, 14 bands, 370 irreducible k-points): 18 s on 4 vCPUs (Intel Xeon).", "BoltzTraP2, band interpolation and search for valleys (8 atoms, 14 bands, 370 irreducible k-points): 13 s on 4 vCPUs (Intel Xeon).", "Together these used 10 vCPU-hours."]}}